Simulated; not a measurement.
{"formula": "HfZrN2I2", "space_group": "Pmm2", "property": "one free layer's structure and bands, and the energy to peel it off the crystal", "method": {"name": "r²SCAN+rVV10, with HSE06 for the gap that is marked so", "program": "dft", "known_error": "In our tests its exfoliation energies lay within the wide scatter of measurements for three crystals and 35% under the one measurement for a fourth, the gaps of 11 monolayers were on average a fifth narrower than tunnelling spectra give on a substrate (which itself narrows them), and the ionisation energies of three dichalcogenides were within 0.15 eV of the usual values on a substrate, so that with the narrow gaps their affinities came out 0.4 to 0.6 eV too large, while wide-gap BN's ionisation energy was 1.5 eV too small. Those tests were all without HSE06."}, "notes": ["The layer is polar, so its ionisation energies and affinities are for its lower face and then its upper one, by the heights in its structure.", "The layer's other figures leave out spin–orbit coupling.", "The shortest contact between the crystal's layers is I–I.", "The layer was relaxed with about 14 Å of vacuum between its images, keeping its symmetry, and wasn't tested for distortions or unstable vibrations. Its cell is converged to about 0.3% by its stress, with any steps made between relaxations in fixed cells.", "The space group and the ground state are the bulk crystal's, as are the sizes of the errors in the later notes, though their warnings about the method hold for the layer too.", "The remaining notes are on the crystal's structure and ground state.", "The gap in r²SCAN+rVV10 is typically 20 to 30% too narrow, by our tests.", "With spin–orbit coupling a gap in r²SCAN+rVV10 is usually too narrow, so it needn't be nearer the real one than the gap without."], "caution": "Some of these results are doubtful; see the notes after them.", "values": {"exfoliation_energy_meV_per_Å2": 15.8, "exfoliation_energy_meV_per_atom": 40, "layer_band_gap_eV": 1.93, "layer_gap_is_direct": true, "layer_valence_top_at": "Γ", "layer_conduction_bottom_at": "Γ", "layer_band_gap_hse06_eV": 2.48, "layer_band_gap_with_spin_orbit_eV": 1.82, "layer_ionisation_energy_eV": [6.09, 6.16], "layer_electron_affinity_eV": [4.16, 4.24], "layer_step_in_vacuum_level_eV": 0.07, "layer_magnetic_order": "none", "layer_thickness_between_outermost_nuclei_Å": 6.28, "layer_strain_when_freed_percent": 0.0, "layer_spacing_in_the_crystal_Å": 9.44, "shortest_contact_between_layers_Å": 4.21}, "structure": {"free_layer": {"layer_group_in_its_standard_setting": "pmm2", "cell": {"a": 3.723, "b": 4.096, "gamma": 90.0}, "columns": ["element", "x", "y", "height_Å"], "atoms": [["Hf", 0.0, 0.0, -0.859], ["Zr", 0.5, 0.5, 0.832], ["N", 0.0, 0.5, -0.273], ["N", 0.5, 0.0, 0.213], ["I", 0.5, 0.0, -3.138], ["I", 0.0, 0.5, 3.138]], "relaxed_in": "r²SCAN+rVV10"}, "bulk_crystal": {"cell": {"a": 3.723, "b": 4.096, "c": 9.442}, "sites": [["Hf", "1a", 0, 0, 0], ["Zr", "1d", 0.5, 0.5, 0.1789], ["N", "1b", 0, 0.5, 0.0619], ["N", "1c", 0.5, 0, 0.1137], ["I", "1b", 0, 0.5, 0.4233], ["I", "1c", 0.5, 0, 0.7588]], "relaxed_in": "r²SCAN+rVV10", "starting_structure": "a calculated one from the Open Quantum Materials Database"}}, "ground_state": {"method": "r²SCAN+rVV10", "program": "dft", "energy_above_hull_meV_per_atom": 1, "magnetic_order": "none"}, "notes_on_the_results": {"notes": ["Where the edges lie is less sure than the gap, since other valleys may come close.", "In HSE06, by the DFT code, at the same positions and without spin–orbit coupling or a dipole correction, the layer's gap is 2.48 eV, direct or nearly so. The crystal's gap in HSE06 is 2.38 eV.", "In the DFT code's r²SCAN+rVV10, with no dipole correction, the layer's gap is 1.82 eV with spin–orbit coupling and 1.93 eV without."]}, "run_times": {"this_property": ["r²SCAN+rVV10 single point, 6 runs (6 atoms): from 13 s (24 k-points, cell with vacuum) to 16 s (108 k-points) on 4 vCPUs (Intel Xeon), summing to 90 s.", "r²SCAN+rVV10 relaxation in a fixed cell, 3 runs (6 atoms, 36 k-points, cell with vacuum, 5 steps): 23 to 24 s each on 4 vCPUs (Intel Xeon), summing to 71 s.", "r²SCAN+rVV10 single point with band energies, 4 runs (6 atoms): from 7 s (30 k-points, bands at 20 k-points) to 19 s (36 k-points, bands at 20 k-points, cell with vacuum) on 4 vCPUs, summing to 51 s.", "HSE06 single point with band energies, 2 runs (6 atoms): 11 s (64 k-points, bands at 1 k-point) and 15 s (30 k-points, bands at 4 k-points) on 16 vCPUs (AMD EPYC).", "r²SCAN+rVV10+SOC single point with band energies, 2 runs (6 atoms, 24 k-points, cell with vacuum): 7 s (bands at 13 k-points) and 8 s (with a search for the band edges over many further k-points) on 16 vCPUs (AMD EPYC).", "Together these used 25 vCPU-minutes."]}}